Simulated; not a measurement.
{"material": "amorphous Ta₀.₈La₀.₂O₂.₃ on Ge", "family": "amorphous insulators on silicon, germanium and other cubic channels", "design": {"channel": "Ge", "host": "Ta", "guest": "La", "share": 0.2, "nitrogen": 0}, "what": "one periodic stack of amorphous Ta₀.₈La₀.₂O₂.₃ and Ge(001), with two interfaces", "formula": "La7Ta29Ge88O99", "method": "A stack is periodic, with two abrupt interfaces on Ge(001), and has no native oxide, interlayer, hydrogen or fixed charge. The insulator has just enough extra anions to take the electrons of the faces' cut bonds. The insulator was melted and quenched between the faces by the learned potential PET-MAD, with every mass set to 25 u, under restraints that keep the channel whole, its back bonds free of anions, the anions apart and the film unpolarised. Then r²SCAN relaxed it for up to about eight steps at one k-point, with the channel's inner planes held, and lined up the two sides by the potentials at their atoms. The insulator's edges are medians over 6 cells of the glass alone, which PET-MAD quenched and r²SCAN relaxed. They are from PBE0 with 1/ε∞ of exact exchange, in one snapshot of PET-MAD's zero-point and 300 K vibrations. The channel's edges are HSE06's at r²SCAN's lattice, with the valence edge raised as spin–orbit coupling raises r²SCAN's. The code is our DFT code, but for the channel's lattice and spin–orbit shift and the glass's ε∞, which are VASP's.", "check_against_measurements": {"summary": "This method failed its check, against internal photoemission from one group on 12 channels and photoemission from seven groups on silicon. Between channels, a change in the insulator's conduction edge over the channel's valence edge was 0.68 eV off (root mean square), where 0.5 was allowed and predicting no change gives 0.70. A change of insulator was 0.69 eV off for electrons, against 0.64, and 0.87 for holes, against 0.92. Without silica, both were about twice as far off as predicting no change. Against internal photoemission, the conduction edges of insulators other than silica lay 0.5 eV too low on silicon, on average, and 0.5 eV too high on germanium. Barriers for holes were 0.7 eV too high on average, and Al₂O₃'s and HfO₂'s on silicon 0.9 to 2.3 eV too high. Nine of the alloy channels weren't compared, SiGe among them. The channel's gap, which the barrier for electrons subtracts, is unchecked, as are the density, the permittivity and the bonds.", "properties": {}}, "caveats": ["The potential feels no long-range field, and it sets where the ions near the interface end up, and so the interface's dipole. Melting eight pairs again in r²SCAN moved their mean barriers by up to 0.7 eV, and the standard errors leave that out.", "A stack has a gap if r²SCAN gives it over 0.3 eV at its one k-point. The others are averaged in, and the mean is unsound if they are the majority.", "By our own rule, a cell is partly crystallised if its cations' strongest Bragg peak is over half a perfect crystal's. Glassy ones have 0.15 to 0.4 of it, and some lie between.", "The hybrid's gaps of these glasses can miss those of real films by about 2 eV either way. Silica's is 9.9 eV against a measured 8.9 (Afanas'ev and Stesmans, 2000)."], "this_stack": {"electron_barrier_ev": 2.625, "hole_barrier_ev": 2.447, "r2scan_gap_at_one_k_point_ev": 0.832}, "mean_of_all_stacks": {"electron_barrier_ev": 2.191, "hole_barrier_ev": 2.88, "percent_with_a_gap": 100.0}, "partly_crystallised": false, "strongest_bragg_peak_of_the_cations": 0.253, "mean_atom_of_the_channel_faces": {"bonds_to_insulator_anions": 2.0, "bonds_to_insulator_cations": 0.0, "bonds_along_the_face": 0.0, "share_with_under_four_bonds": 0.0}, "largest_force_left_ev_angstrom": 0.067, "quench_ps": 14.4, "structure_from_learned_potential": {"lattice_angstrom": [[11.361, 0.0, 0.0], [0.0, 11.361, 0.0], [0.0, 0.0, 32.517]], "sites_fractional": [["Ge", 0.9752, 0.9845, 0.4335], ["Ge", 0.2875, 0.2697, 0.4472], ["Ge", 0.0282, 0.5338, 0.4393], ["Ge", 0.2416, 0.7298, 0.4375], ["Ge", 0.5417, 0.0172, 0.4418], ["Ge", 0.7503, 0.2267, 0.4398], ["Ge", 0.4808, 0.4755, 0.4254], ["Ge", 0.7807, 0.7671, 0.4391], ["Ge", 0.1305, 0.3704, 0.4012], ["Ge", 0.3853, 0.1237, 0.4001], ["Ge", 0.1283, 0.8736, 0.396], ["Ge", 0.3675, 0.6218, 0.389], ["Ge", 0.6354, 0.363, 0.3932], ["Ge", 0.872, 0.1216, 0.3895], ["Ge", 0.633, 0.871, 0.3951], ["Ge", 0.8874, 0.6305, 0.3931], ["Ge", 0.0037, 0.253, 0.3522], ["Ge", 0.2542, 0.0033, 0.3536], ["Ge", 0.0051, 0.7557, 0.349], ["Ge", 0.2419, 0.4929, 0.3498], ["Ge", 0.5017, 0.2451, 0.3506], ["Ge", 0.7463, 0.9968, 0.3483], ["Ge", 0.501, 0.7513, 0.3508], ["Ge", 0.7543, 0.5017, 0.3516], ["Ge", 0.125, 0.125, 0.3057], ["Ge", 0.375, 0.375, 0.3057], ["Ge", 0.125, 0.625, 0.3057], ["Ge", 0.375, 0.875, 0.3057], ["Ge", 0.625, 0.125, 0.3057], ["Ge", 0.875, 0.375, 0.3057], ["Ge", 0.625, 0.625, 0.3057], ["Ge", 0.875, 0.875, 0.3057], ["Ge", 0.0, 0.0, 0.262], ["Ge", 0.25, 0.25, 0.262], ["Ge", 0.0, 0.5, 0.262], ["Ge", 0.25, 0.75, 0.262], ["Ge", 0.5, 0.0, 0.262], ["Ge", 0.75, 0.25, 0.262], ["Ge", 0.5, 0.5, 0.262], ["Ge", 0.75, 0.75, 0.262], ["Ge", 0.125, 0.375, 0.2184], ["Ge", 0.375, 0.125, 0.2184], ["Ge", 0.125, 0.875, 0.2184], ["Ge", 0.375, 0.625, 0.2184], ["Ge", 0.625, 0.375, 0.2184], ["Ge", 0.875, 0.125, 0.2184], ["Ge", 0.625, 0.875, 0.2184], ["Ge", 0.875, 0.625, 0.2184], ["Ge", 0.0, 0.25, 0.1747], ["Ge", 0.25, 0.0, 0.1747], ["Ge", 0.0, 0.75, 0.1747], ["Ge", 0.25, 0.5, 0.1747], ["Ge", 0.5, 0.25, 0.1747], ["Ge", 0.75, 0.0, 0.1747], ["Ge", 0.5, 0.75, 0.1747], ["Ge", 0.75, 0.5, 0.1747], ["Ge", 0.125, 0.125, 0.131], ["Ge", 0.375, 0.375, 0.131], ["Ge", 0.125, 0.625, 0.131], ["Ge", 0.375, 0.875, 0.131], ["Ge", 0.625, 0.125, 0.131], ["Ge", 0.875, 0.375, 0.131], ["Ge", 0.625, 0.625, 0.131], ["Ge", 0.875, 0.875, 0.131], ["Ge", 0.0008, 0.0006, 0.0877], ["Ge", 0.2547, 0.2445, 0.0872], ["Ge", 0.995, 0.5054, 0.0872], ["Ge", 0.2442, 0.7564, 0.0885], ["Ge", 0.5065, 0.9993, 0.0865], ["Ge", 0.7379, 0.2532, 0.0871], ["Ge", 0.4964, 0.505, 0.0881], ["Ge", 0.748, 0.7476, 0.087], ["Ge", 0.1258, 0.3747, 0.0489], ["Ge", 0.3814, 0.1205, 0.0423], ["Ge", 0.1201, 0.8751, 0.0425], ["Ge", 0.3713, 0.6345, 0.0473], ["Ge", 0.6009, 0.3731, 0.0426], ["Ge", 0.867, 0.1206, 0.0481], ["Ge", 0.629, 0.8716, 0.043], ["Ge", 0.863, 0.6239, 0.0408], ["Ge", 0.9719, 0.2713, 0.0114], ["Ge", 0.2687, 0.9818, 0.001], ["Ge", 0.0008, 0.7433, 0.9984], ["Ge", 0.2252, 0.5255, 0.0085], ["Ge", 0.4479, 0.2758, 0.9937], ["Ge", 0.7788, 0.9751, 0.002], ["Ge", 0.4742, 0.7737, 0.0027], ["Ge", 0.7528, 0.4693, 0.0011], ["O", 0.7278, 0.4981, 0.5306], ["O", 0.2711, 0.3048, 0.5765], ["O", 0.4824, 0.8094, 0.7686], ["O", 0.3002, 0.2914, 0.9699], ["O", 0.8793, 0.8068, 0.5581], ["O", 0.2637, 0.2161, 0.4971], ["La", 0.842, 0.4561, 0.7691], ["O", 0.0896, 0.1302, 0.5559], ["O", 0.1054, 0.3927, 0.914], ["O", 0.721, 0.6861, 0.8979], ["O", 0.7374, 0.2638, 0.9142], ["O", 0.727, 0.4721, 0.8707], ["O", 0.0307, 0.3313, 0.5228], ["O", 0.9048, 0.6662, 0.6399], ["O", 0.7287, 0.7219, 0.4873], ["O", 0.9278, 0.8805, 0.6709], ["O", 0.7532, 0.8946, 0.8042], ["O", 0.4865, 0.894, 0.5776], ["O", 0.6457, 0.0844, 0.5662], ["Ta", 0.9732, 0.5875, 0.686], ["O", 0.0948, 0.7154, 0.6977], ["Ta", 0.1316, 0.6914, 0.7622], ["O", 0.9484, 0.4577, 0.8454], ["O", 0.981, 0.9696, 0.8105], ["O", 0.9321, 0.5116, 0.481], ["O", 0.6997, 0.1079, 0.8493], ["O", 0.0359, 0.2065, 0.9667], ["O", 0.0836, 0.9522, 0.8951], ["O", 0.6897, 0.4905, 0.9529], ["O", 0.5745, 0.5707, 0.4541], ["La", 0.1794, 0.0015, 0.832], ["O", 0.9478, 0.572, 0.9145], ["Ta", 0.4984, 0.1513, 0.8504], ["O", 0.8897, 0.8853, 0.9765], ["Ta", 0.7084, 0.1055, 0.9097], ["La", 0.3491, 0.5182, 0.8345], ["O", 0.6168, 0.0121, 0.7405], ["Ta", 0.2964, 0.0768, 0.6646], ["O", 0.1658, 0.8563, 0.7526], ["O", 0.392, 0.3753, 0.7864], ["Ta", 0.8817, 0.4277, 0.5281], ["Ta", 0.5646, 0.2475, 0.67], ["O", 0.0458, 0.7567, 0.9454], ["O", 0.3212, 0.0072, 0.5312], ["Ta", 0.955, 0.8799, 0.9132], ["O", 0.939, 0.7998, 0.7492], ["Ta", 0.5364, 0.7924, 0.6202], ["O", 0.359, 0.993, 0.7172], ["Ta", 0.179, 0.2134, 0.9393], ["O", 0.0635, 0.7311, 0.8134], ["O", 0.7004, 0.808, 0.6113], ["O", 0.0723, 0.8076, 0.609], ["Ta", 0.4019, 0.8634, 0.5242], ["O", 0.0468, 0.4563, 0.6651], ["O", 0.2622, 0.526, 0.9561], ["O", 0.6505, 0.12, 0.4607], ["Ta", 0.8911, 0.8201, 0.614], ["O", 0.8602, 0.2721, 0.567], ["O", 0.2296, 0.0627, 0.9558], ["O", 0.8548, 0.0649, 0.5337], ["O", 0.3678, 0.8733, 0.9827], ["O", 0.5317, 0.3053, 0.9508], ["Ta", 0.2215, 0.7391, 0.6059], ["O", 0.5466, 0.8319, 0.6785], ["La", 0.2225, 0.3257, 0.745], ["O", 0.998, 0.0409, 0.7292], ["Ta", 0.9138, 0.8181, 0.8042], ["Ta", 0.5398, 0.3303, 0.7606], ["O", 0.2205, 0.5722, 0.6077], ["O", 0.8695, 0.8903, 0.4588], ["O", 0.5288, 0.9891, 0.8209], ["Ta", 0.9635, 0.1727, 0.5161], ["O", 0.8358, 0.6463, 0.8135], ["O", 0.3438, 0.1274, 0.8478], ["Ta", 0.8448, 0.59, 0.8685], ["O", 0.5409, 0.0906, 0.9035], ["O", 0.2862, 0.7669, 0.5546], ["O", 0.6561, 0.2846, 0.7182], ["O", 0.6958, 0.0579, 0.967], ["Ta", 0.5614, 0.6866, 0.9015], ["O", 0.2283, 0.2096, 0.6833], ["Ta", 0.2509, 0.1518, 0.5526], ["O", 0.9752, 0.2163, 0.8309], ["O", 0.9502, 0.5086, 0.5694], ["O", 0.0273, 0.0875, 0.4714], ["O", 0.5026, 0.6681, 0.8416], ["O", 0.4692, 0.1116, 0.6631], ["O", 0.8712, 0.3714, 0.9903], ["O", 0.0331, 0.5568, 0.7471], ["O", 0.4879, 0.501, 0.5296], ["Ta", 0.7744, 0.1348, 0.592], ["O", 0.9098, 0.7785, 0.871], ["La", 0.4116, 0.4693, 0.5912], ["O", 0.1695, 0.9665, 0.6715], ["O", 0.994, 0.3009, 0.7497], ["La", 0.7159, 0.9008, 0.5338], ["O", 0.5643, 0.1912, 0.7935], ["O", 0.839, 0.271, 0.4831], ["O", 0.7047, 0.1966, 0.6407], ["Ta", 0.0613, 0.3367, 0.8552], ["O", 0.1947, 0.6071, 0.8808], ["O", 0.1511, 0.1961, 0.8837], ["Ta", 0.4963, 0.9124, 0.7243], ["O", 0.3908, 0.3852, 0.4575], ["O", 0.5319, 0.7085, 0.9585], ["O", 0.6335, 0.4504, 0.7788], ["La", 0.0909, 0.3984, 0.5989], ["Ta", 0.6042, 0.5971, 0.5097], ["O", 0.5198, 0.8426, 0.8868], ["O", 0.266, 0.6115, 0.7772], ["Ta", 0.9878, 0.153, 0.7722], ["Ta", 0.6163, 0.3963, 0.9088], ["O", 0.8424, 0.0036, 0.9061], ["O", 0.5228, 0.9445, 0.4896], ["O", 0.3266, 0.7998, 0.4754], ["O", 0.5119, 0.6374, 0.6121], ["O", 0.3432, 0.7997, 0.637], ["O", 0.5228, 0.3631, 0.6344], ["O", 0.0892, 0.5998, 0.994], ["O", 0.8319, 0.5391, 0.7083], ["O", 0.5353, 0.7385, 0.5286], ["O", 0.3119, 0.8435, 0.8356], ["O", 0.8466, 0.9958, 0.6095], ["Ta", 0.1162, 0.5644, 0.9257], ["Ta", 0.6931, 0.0445, 0.7935], ["O", 0.2859, 0.0868, 0.607], ["O", 0.5014, 0.525, 0.9017], ["O", 0.1559, 0.1519, 0.78], ["O", 0.4383, 0.3105, 0.7125], ["O", 0.1769, 0.3852, 0.8212], ["Ta", 0.4666, 0.8318, 0.829], ["Ta", 0.0541, 0.8982, 0.7056], ["O", 0.5231, 0.3122, 0.8667], ["O", 0.8125, 0.1392, 0.7749], ["O", 0.1376, 0.6311, 0.4607]]}, "structure_after_r2scan": {"lattice_angstrom": [[11.361, 0.0, 0.0], [0.0, 11.361, 0.0], [0.0, 0.0, 32.517]], "sites_fractional": [["Ge", 0.9758, 0.9852, 0.4299], ["Ge", 0.2854, 0.27, 0.4432], ["Ge", 0.0265, 0.5336, 0.4359], ["Ge", 0.2399, 0.7285, 0.4347], ["Ge", 0.5384, 0.0182, 0.4383], ["Ge", 0.748, 0.2259, 0.4352], ["Ge", 0.4804, 0.4751, 0.4224], ["Ge", 0.7806, 0.7693, 0.436], ["Ge", 0.1284, 0.3696, 0.4003], ["Ge", 0.3833, 0.1243, 0.3981], ["Ge", 0.1291, 0.8736, 0.3945], ["Ge", 0.3667, 0.6211, 0.3873], ["Ge", 0.6346, 0.3644, 0.3911], ["Ge", 0.8721, 0.121, 0.3867], ["Ge", 0.6305, 0.8704, 0.3939], ["Ge", 0.8862, 0.6312, 0.3913], ["Ge", 0.004, 0.2534, 0.3504], ["Ge", 0.254, 0.003, 0.3517], ["Ge", 0.005, 0.7561, 0.3478], ["Ge", 0.2404, 0.4916, 0.3487], ["Ge", 0.5013, 0.245, 0.3492], ["Ge", 0.7445, 0.995, 0.347], ["Ge", 0.5003, 0.7506, 0.3494], ["Ge", 0.754, 0.5021, 0.35], ["Ge", 0.125, 0.125, 0.3057], ["Ge", 0.375, 0.375, 0.3057], ["Ge", 0.125, 0.625, 0.3057], ["Ge", 0.375, 0.875, 0.3057], ["Ge", 0.625, 0.125, 0.3057], ["Ge", 0.875, 0.375, 0.3057], ["Ge", 0.625, 0.625, 0.3057], ["Ge", 0.875, 0.875, 0.3057], ["Ge", 0.0, 0.0, 0.262], ["Ge", 0.25, 0.25, 0.262], ["Ge", 0.0, 0.5, 0.262], ["Ge", 0.25, 0.75, 0.262], ["Ge", 0.5, 0.0, 0.262], ["Ge", 0.75, 0.25, 0.262], ["Ge", 0.5, 0.5, 0.262], ["Ge", 0.75, 0.75, 0.262], ["Ge", 0.125, 0.375, 0.2184], ["Ge", 0.375, 0.125, 0.2184], ["Ge", 0.125, 0.875, 0.2184], ["Ge", 0.375, 0.625, 0.2184], ["Ge", 0.625, 0.375, 0.2184], ["Ge", 0.875, 0.125, 0.2184], ["Ge", 0.625, 0.875, 0.2184], ["Ge", 0.875, 0.625, 0.2184], ["Ge", 0.0, 0.25, 0.1747], ["Ge", 0.25, 0.0, 0.1747], ["Ge", 0.0, 0.75, 0.1747], ["Ge", 0.25, 0.5, 0.1747], ["Ge", 0.5, 0.25, 0.1747], ["Ge", 0.75, 0.0, 0.1747], ["Ge", 0.5, 0.75, 0.1747], ["Ge", 0.75, 0.5, 0.1747], ["Ge", 0.125, 0.125, 0.131], ["Ge", 0.375, 0.375, 0.131], ["Ge", 0.125, 0.625, 0.131], ["Ge", 0.375, 0.875, 0.131], ["Ge", 0.625, 0.125, 0.131], ["Ge", 0.875, 0.375, 0.131], ["Ge", 0.625, 0.625, 0.131], ["Ge", 0.875, 0.875, 0.131], ["Ge", 0.0013, 0.0002, 0.0874], ["Ge", 0.2542, 0.2458, 0.0873], ["Ge", 0.9951, 0.5057, 0.0872], ["Ge", 0.246, 0.7556, 0.0878], ["Ge", 0.5071, 0.9991, 0.087], ["Ge", 0.7398, 0.2507, 0.0868], ["Ge", 0.4979, 0.5045, 0.088], ["Ge", 0.7483, 0.7472, 0.0868], ["Ge", 0.1261, 0.3759, 0.0479], ["Ge", 0.3843, 0.1227, 0.0429], ["Ge", 0.1228, 0.8772, 0.0412], ["Ge", 0.3745, 0.6335, 0.0457], ["Ge", 0.6069, 0.3748, 0.0425], ["Ge", 0.8686, 0.1201, 0.0464], ["Ge", 0.6288, 0.8723, 0.0424], ["Ge", 0.8651, 0.6245, 0.04], ["Ge", 0.9725, 0.2732, 0.0105], ["Ge", 0.2756, 0.9834, 0.0014], ["Ge", 0.0087, 0.7385, 0.9988], ["Ge", 0.2299, 0.5228, 0.0071], ["Ge", 0.4588, 0.2757, 0.9939], ["Ge", 0.7752, 0.9771, 0.0005], ["Ge", 0.4757, 0.7748, 0.0011], ["Ge", 0.7572, 0.4701, 0.0003], ["O", 0.7219, 0.4998, 0.5264], ["O", 0.273, 0.309, 0.5705], ["O", 0.4712, 0.8077, 0.7691], ["O", 0.307, 0.3017, 0.9746], ["O", 0.8762, 0.8108, 0.5553], ["O", 0.2574, 0.2145, 0.4924], ["La", 0.8477, 0.4519, 0.7662], ["O", 0.0863, 0.1396, 0.5529], ["O", 0.108, 0.3981, 0.9145], ["O", 0.7241, 0.6874, 0.8932], ["O", 0.7378, 0.2612, 0.9115], ["O", 0.7319, 0.4704, 0.8688], ["O", 0.0264, 0.3366, 0.5167], ["O", 0.8888, 0.6696, 0.6376], ["O", 0.7277, 0.7252, 0.4838], ["O", 0.9403, 0.8874, 0.6652], ["O", 0.771, 0.8942, 0.8034], ["O", 0.4841, 0.8919, 0.5745], ["O", 0.6415, 0.0917, 0.563], ["Ta", 0.9641, 0.5844, 0.681], ["O", 0.0892, 0.7069, 0.6909], ["Ta", 0.1386, 0.6775, 0.7557], ["O", 0.9506, 0.4504, 0.8425], ["O", 0.0027, 0.9634, 0.8082], ["O", 0.9245, 0.5137, 0.4758], ["O", 0.7003, 0.1097, 0.8469], ["O", 0.0393, 0.2092, 0.9659], ["O", 0.0678, 0.9679, 0.9019], ["O", 0.6938, 0.4906, 0.9518], ["O", 0.5763, 0.5739, 0.4491], ["La", 0.1794, 0.0285, 0.8421], ["O", 0.9515, 0.5691, 0.9114], ["Ta", 0.5076, 0.1614, 0.8447], ["O", 0.8825, 0.885, 0.9743], ["Ta", 0.7008, 0.103, 0.9079], ["La", 0.3601, 0.5107, 0.8334], ["O", 0.6281, 0.9982, 0.7391], ["Ta", 0.3014, 0.0851, 0.6623], ["O", 0.1857, 0.8345, 0.7424], ["O", 0.4003, 0.3673, 0.7854], ["Ta", 0.8764, 0.4323, 0.5241], ["Ta", 0.5716, 0.2601, 0.6658], ["O", 0.0436, 0.7521, 0.9446], ["O", 0.3185, 0.0095, 0.5281], ["Ta", 0.9447, 0.8779, 0.9136], ["O", 0.9497, 0.8024, 0.7462], ["Ta", 0.5315, 0.7905, 0.6181], ["O", 0.3753, 0.0018, 0.7122], ["Ta", 0.1881, 0.223, 0.943], ["O", 0.075, 0.7177, 0.8072], ["O", 0.6957, 0.8124, 0.6087], ["O", 0.0681, 0.7999, 0.6043], ["Ta", 0.3983, 0.8644, 0.5212], ["O", 0.0312, 0.4557, 0.6563], ["O", 0.2665, 0.5329, 0.9546], ["O", 0.6462, 0.1222, 0.4556], ["Ta", 0.8878, 0.8216, 0.6114], ["O", 0.8583, 0.2784, 0.5616], ["O", 0.24, 0.0713, 0.957], ["O", 0.8516, 0.0706, 0.5301], ["O", 0.3702, 0.8747, 0.9805], ["O", 0.5322, 0.304, 0.9484], ["Ta", 0.2175, 0.7331, 0.6015], ["O", 0.5412, 0.8239, 0.6775], ["La", 0.2267, 0.3298, 0.746], ["O", 0.0124, 0.0364, 0.7273], ["Ta", 0.9308, 0.8141, 0.8021], ["Ta", 0.5487, 0.3343, 0.7567], ["O", 0.2214, 0.5662, 0.601], ["O", 0.8692, 0.8923, 0.4541], ["O", 0.5339, 0.9912, 0.8171], ["Ta", 0.9611, 0.1773, 0.5117], ["O", 0.8463, 0.6441, 0.8107], ["O", 0.3535, 0.1416, 0.8387], ["Ta", 0.8497, 0.5888, 0.8659], ["O", 0.5359, 0.0948, 0.8989], ["O", 0.2797, 0.7697, 0.5503], ["O", 0.665, 0.2849, 0.7153], ["O", 0.6913, 0.0601, 0.9656], ["Ta", 0.5642, 0.6906, 0.8994], ["O", 0.2333, 0.2153, 0.6828], ["Ta", 0.2489, 0.1534, 0.5492], ["O", 0.0029, 0.2031, 0.8331], ["O", 0.9491, 0.5145, 0.564], ["O", 0.0246, 0.0902, 0.4675], ["O", 0.4909, 0.6755, 0.8415], ["O", 0.47, 0.1319, 0.6562], ["O", 0.8733, 0.3716, 0.9877], ["O", 0.0333, 0.5475, 0.7402], ["O", 0.4801, 0.5067, 0.5227], ["Ta", 0.7731, 0.1389, 0.5877], ["O", 0.9245, 0.7749, 0.8685], ["La", 0.4137, 0.4675, 0.5861], ["O", 0.1792, 0.9683, 0.6686], ["O", 0.0015, 0.2941, 0.7498], ["La", 0.7092, 0.9021, 0.5336], ["O", 0.5772, 0.1929, 0.7886], ["O", 0.8364, 0.2725, 0.4778], ["O", 0.7109, 0.205, 0.6367], ["Ta", 0.0675, 0.3388, 0.8568], ["O", 0.199, 0.6085, 0.8794], ["O", 0.1768, 0.2071, 0.8869], ["Ta", 0.4996, 0.906, 0.7242], ["O", 0.389, 0.3847, 0.4534], ["O", 0.5366, 0.713, 0.9564], ["O", 0.6383, 0.456, 0.7753], ["La", 0.0858, 0.3938, 0.5925], ["Ta", 0.6008, 0.6007, 0.505], ["O", 0.5292, 0.8486, 0.8845], ["O", 0.2665, 0.5854, 0.7703], ["Ta", 0.0021, 0.144, 0.7714], ["Ta", 0.623, 0.3971, 0.9076], ["O", 0.8216, 0.9862, 0.9022], ["O", 0.5177, 0.9499, 0.4864], ["O", 0.325, 0.8021, 0.4714], ["O", 0.5176, 0.6378, 0.6049], ["O", 0.3418, 0.7906, 0.6321], ["O", 0.5381, 0.3767, 0.6296], ["O", 0.0917, 0.5967, 0.9935], ["O", 0.8259, 0.536, 0.7059], ["O", 0.5307, 0.743, 0.5223], ["O", 0.3085, 0.8671, 0.838], ["O", 0.8391, 0.9977, 0.6053], ["Ta", 0.1198, 0.5728, 0.9248], ["Ta", 0.7026, 0.0387, 0.7918], ["O", 0.2813, 0.0954, 0.6044], ["O", 0.5087, 0.5268, 0.8993], ["O", 0.1689, 0.1492, 0.7783], ["O", 0.4492, 0.3281, 0.7081], ["O", 0.1835, 0.3851, 0.8226], ["Ta", 0.4609, 0.8422, 0.8289], ["Ta", 0.0647, 0.894, 0.7019], ["O", 0.5289, 0.3201, 0.8632], ["O", 0.8262, 0.132, 0.7755], ["O", 0.1366, 0.6287, 0.4572]]}, "definitions": "The barrier for holes is the channel's valence edge less the insulator's, and that for electrons is the insulator's conduction edge less the channel's. By our own rule, the glass's valence edge passes over one filled level for every 20 anions, which in oxides usually puts it 0.2 to 0.7 eV under the highest, and with nitrogen can put it further. Its conduction edge passes over up to as many empty levels that are spread over fewer than ten atoms.", "run_times": ["r²SCAN and HSE06 on the channel's crystal in our DFT code (8 atoms): 44 s on 16 vCPUs (Intel Xeon).", "melt, quench and vibrations of the glass with PET-MAD, 6 runs (99 atoms): 1,501 to 2,446 s each on 4 vCPUs (AMD EPYC).", "r²SCAN relaxation of the glass in our DFT code, 6 runs (99 atoms): 170 to 598 s each on 16 vCPUs (AMD EPYC, Intel Xeon).", "levels of the glass in our DFT code, once with HSE06 and twice with dielectric-dependent PBE0, 6 runs (99 atoms): 294 to 474 s each on 16 vCPUs (AMD EPYC, Intel Xeon).", "melt and quench of the insulator on the channel with PET-MAD, 10 runs (223 atoms): 635 to 1,416 s each on 16 vCPUs (AMD EPYC, Intel Xeon).", "r²SCAN relaxation of the stack in our DFT code, 10 runs (223 atoms): 253 to 836 s each on 16 vCPUs (AMD EPYC, Intel Xeon)."]}